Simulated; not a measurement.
{"material": "amorphous Al₀.₆La₀.₄O₁.₅ on GaN", "family": "amorphous insulators on GaN and silicon carbide", "design": {"channel": "GaN", "host": "Al", "guest": "La", "share": 0.4, "nitrogen": 0}, "what": "one periodic stack of amorphous Al₀.₆La₀.₄O₁.₅ and GaN(0001), with two interfaces", "formula": "Al28Ga120La18H18N120O78", "method": "Quenched from the melt with the learned potential PET-MAD, and partly relaxed in r²SCAN with the channel's inner planes held. The barriers use this stack's line-up, HSE06 edges for the channel, and dielectric-dependent PBE0 edges for the vibrating glass. The channel is two mirrored halves, whose backs are capped with hydrogen and face each other across a gap.", "check_against_measurements": {"summary": "Barriers for holes were compared with 18 photoemission values from three groups, mostly of simple oxides on GaN. A change of insulator within one group's values was 0.63 eV off, against 1.03 eV for predicting no change, but among the metal oxides alone it was hardly better than predicting no change. Barriers for electrons failed the same check (1.6 eV off, no better than no change), and oxynitrides, the interface's own dipole and the other properties are unchecked.", "properties": {"barrier for holes": {"bar": "missed, with an error in a change of 0.63 eV, where 0.5 was allowed and predicting no change gives 1.03", "least_change_taken_as_resolved": "0.65 eV"}}, "failed": {"barrier for electrons": "an error in a change of 1.63 eV, against a bar of 0.50 and 1.60 for predicting no change"}}, "known_limit": "Against 12 measured cases on GaN and SiC, ten of this method's conduction edges were within about 0.8 eV, as often high as low. MgO's was about 3 eV too low, and that of an oxide of Al and Ti 1.5 eV too high. So a change in the barrier for electrons between insulators was no better than predicting none.", "caveats": ["By our own rule, a cell is partly crystallised if its cations' strongest Bragg peak is over half a perfect crystal's. Glassy ones have 0.15 to 0.4 of it, and some lie between.", "The hybrid's gaps of these glasses can miss those of real films by about 2 eV either way. Silica's is 9.9 eV against a measured 8.9 (Afanas'ev and Stesmans, 2000), and MgO's barriers on GaN are 2.3 eV for holes and 0.1 for electrons, against a measured 1.2 and 2.8 (Supardan and colleagues, 2019)."], "against_photoemission": "This very pair wasn't compared. In the check's Al₂O₃ on GaN, the insulator's conduction edge over the channel's valence edge is 0.13 eV above the median of 3 series of measurements (whose values span 0.8 eV), and the barrier for holes is within 0.1 eV of the median of 2 series of measurements (whose values span 0.8 eV). In the check's Al₀.₆₄Ti₀.₃₆O₁.₆₈ on GaN, the insulator's conduction edge over the channel's valence edge is 1.55 eV above one group's measured value, and the barrier for holes is 0.66 eV above one group's measured value. This design may miss by another amount.", "quench_ps": 13.8, "partly_crystallised": false, "strongest_bragg_peak_of_the_cations": 0.331, "barriers_ev": {"electrons": 2.004, "holes": 1.168}, "r2scan_gap_at_one_k_point_ev": 2.429, "largest_force_left_ev_angstrom": 0.069, "structure_from_learned_potential": {"lattice_angstrom": [[9.567, 5.524, 0.0], [-9.567, 5.524, 0.0], [0.0, 0.0, 46.871]], "sites_fractional": [["Ga", 0.9998, 0.4969, 0.5987], ["Ga", 0.1613, 0.8311, 0.598], ["Ga", 0.997, 0.9958, 0.5986], ["Ga", 0.1649, 0.3315, 0.5977], ["Ga", 0.3296, 0.662, 0.5988], ["Ga", 0.3287, 0.1626, 0.597], ["Ga", 0.4962, 0.4891, 0.5936], ["Ga", 0.6606, 0.8286, 0.5966], ["Ga", 0.491, 0.9965, 0.6004], ["Ga", 0.6651, 0.3305, 0.5992], ["Ga", 0.8282, 0.6634, 0.5987], ["Ga", 0.8332, 0.1647, 0.5988], ["N", 0.1658, 0.6656, 0.5853], ["N", 0.3289, 0.9968, 0.5844], ["N", 0.1632, 0.163, 0.5846], ["N", 0.3307, 0.4967, 0.5839], ["N", 0.4941, 0.8324, 0.5854], ["N", 0.4982, 0.3243, 0.5834], ["N", 0.6624, 0.6616, 0.5838], ["N", 0.8292, 0.9959, 0.585], ["N", 0.663, 0.1613, 0.5867], ["N", 0.8312, 0.4969, 0.5856], ["N", 0.9944, 0.8298, 0.5846], ["N", 0.9975, 0.3309, 0.5843], ["Ga", 0.1667, 0.6666, 0.5434], ["Ga", 0.3332, 0.9994, 0.543], ["Ga", 0.1662, 0.1662, 0.543], ["Ga", 0.3322, 0.4998, 0.5425], ["Ga", 0.4987, 0.8336, 0.5434], ["Ga", 0.5002, 0.3314, 0.5421], ["Ga", 0.6673, 0.6667, 0.5424], ["Ga", 0.8333, 1.0, 0.5432], ["Ga", 0.6661, 0.1656, 0.544], ["Ga", 0.8332, 0.4996, 0.5436], ["Ga", 0.9994, 0.8331, 0.5431], ["Ga", 0.9995, 0.3332, 0.543], ["N", 0.0, 0.5, 0.5296], ["N", 0.1667, 0.8333, 0.5296], ["N", 0.0, 0.0, 0.5296], ["N", 0.1667, 0.3333, 0.5296], ["N", 0.3333, 0.6667, 0.5296], ["N", 0.3333, 0.1667, 0.5296], ["N", 0.5, 0.5, 0.5296], ["N", 0.6667, 0.8333, 0.5296], ["N", 0.5, 0.0, 0.5296], ["N", 0.6667, 0.3333, 0.5296], ["N", 0.8333, 0.6667, 0.5296], ["N", 0.8333, 0.1667, 0.5296], ["Ga", 0.0, 0.5, 0.4878], ["Ga", 0.1667, 0.8333, 0.4878], ["Ga", 0.0, 0.0, 0.4878], ["Ga", 0.1667, 0.3333, 0.4878], ["Ga", 0.3333, 0.6667, 0.4878], ["Ga", 0.3333, 0.1667, 0.4878], ["Ga", 0.5, 0.5, 0.4878], ["Ga", 0.6667, 0.8333, 0.4878], ["Ga", 0.5, 0.0, 0.4878], ["Ga", 0.6667, 0.3333, 0.4878], ["Ga", 0.8333, 0.6667, 0.4878], ["Ga", 0.8333, 0.1667, 0.4878], ["N", 0.1667, 0.6667, 0.4741], ["N", 0.3333, 1.0, 0.4741], ["N", 0.1667, 0.1667, 0.4741], ["N", 0.3333, 0.5, 0.4741], ["N", 0.5, 0.8333, 0.4741], ["N", 0.5, 0.3333, 0.4741], ["N", 0.6667, 0.6667, 0.4741], ["N", 0.8333, 1.0, 0.4741], ["N", 0.6667, 0.1667, 0.4741], ["N", 0.8333, 0.5, 0.4741], ["N", 0.0, 0.8333, 0.4741], ["N", 1.0, 0.3333, 0.4741], ["Ga", 0.1667, 0.6667, 0.4324], ["Ga", 0.3333, 1.0, 0.4324], ["Ga", 0.1667, 0.1667, 0.4324], ["Ga", 0.3333, 0.5, 0.4324], ["Ga", 0.5, 0.8333, 0.4324], ["Ga", 0.5, 0.3333, 0.4324], ["Ga", 0.6667, 0.6667, 0.4324], ["Ga", 0.8333, 1.0, 0.4324], ["Ga", 0.6667, 0.1667, 0.4324], ["Ga", 0.8333, 0.5, 0.4324], ["Ga", 0.0, 0.8333, 0.4324], ["Ga", 1.0, 0.3333, 0.4324], ["N", 0.0, 0.5, 0.4187], ["N", 0.1667, 0.8333, 0.4187], ["N", 0.0, 0.0, 0.4187], ["N", 0.1667, 0.3333, 0.4187], ["N", 0.3333, 0.6667, 0.4187], ["N", 0.3333, 0.1667, 0.4187], ["N", 0.5, 0.5, 0.4187], ["N", 0.6667, 0.8333, 0.4187], ["N", 0.5, 0.0, 0.4187], ["N", 0.6667, 0.3333, 0.4187], ["N", 0.8333, 0.6667, 0.4187], ["N", 0.8333, 0.1667, 0.4187], ["Ga", 0.0, 0.5, 0.377], ["Ga", 0.1667, 0.8333, 0.377], ["Ga", 0.0, 0.0, 0.377], ["Ga", 0.1667, 0.3333, 0.377], ["Ga", 0.3333, 0.6667, 0.377], ["Ga", 0.3333, 0.1667, 0.377], ["Ga", 0.5, 0.5, 0.377], ["Ga", 0.6667, 0.8333, 0.377], ["Ga", 0.5, 0.0, 0.377], ["Ga", 0.6667, 0.3333, 0.377], ["Ga", 0.8333, 0.6667, 0.377], ["Ga", 0.8333, 0.1667, 0.377], ["N", 0.1667, 0.6667, 0.3633], ["N", 0.3333, 1.0, 0.3633], ["N", 0.1667, 0.1667, 0.3633], ["N", 0.3333, 0.5, 0.3633], ["N", 0.5, 0.8333, 0.3633], ["N", 0.5, 0.3333, 0.3633], ["N", 0.6667, 0.6667, 0.3633], ["N", 0.8333, 1.0, 0.3633], ["N", 0.6667, 0.1667, 0.3633], ["N", 0.8333, 0.5, 0.3633], ["N", 0.0, 0.8333, 0.3633], ["N", 1.0, 0.3333, 0.3633], ["H", 0.3333, 1.0, 0.3416], ["H", 0.1667, 0.1667, 0.3416], ["H", 0.3333, 0.5, 0.3416], ["H", 0.5, 0.8333, 0.3416], ["H", 0.6667, 0.6667, 0.3416], ["H", 0.6667, 0.1667, 0.3416], ["H", 0.8333, 0.5, 0.3416], ["H", 0.0, 0.8333, 0.3416], ["H", 1.0, 0.3333, 0.3416], ["Ga", 0.0008, 0.5018, 0.0023], ["Ga", 0.1676, 0.8377, 0.9972], ["Ga", 0.9989, 0.9978, 0.0013], ["Ga", 0.1684, 0.3338, 0.0024], ["Ga", 0.3341, 0.669, 0.0028], ["Ga", 0.3343, 0.1675, 0.9987], ["Ga", 0.5033, 0.5029, 0.0031], ["Ga", 0.6695, 0.8423, 0.9975], ["Ga", 0.5023, 0.0066, 0.0022], ["Ga", 0.6681, 0.3363, 0.9996], ["Ga", 0.8322, 0.6667, 0.9983], ["Ga", 0.8391, 0.1715, 0.0004], ["N", 0.1676, 0.6719, 0.0136], ["N", 0.3316, 0.0014, 0.0138], ["N", 0.1682, 0.1662, 0.0133], ["N", 0.3348, 0.5006, 0.0152], ["N", 0.5031, 0.8383, 0.0137], ["N", 0.5003, 0.3331, 0.014], ["N", 0.6693, 0.6748, 0.0128], ["N", 0.8344, 0.0034, 0.0141], ["N", 0.6736, 0.1734, 0.0136], ["N", 0.832, 0.5013, 0.0138], ["N", 0.9988, 0.8305, 0.0131], ["N", 0.0033, 0.3352, 0.0151], ["Ga", 0.1667, 0.6684, 0.0554], ["Ga", 0.332, 0.9996, 0.0552], ["Ga", 0.1673, 0.1662, 0.0554], ["Ga", 0.3335, 0.4999, 0.0565], ["Ga", 0.5016, 0.8344, 0.0554], ["Ga", 0.4998, 0.3322, 0.0556], ["Ga", 0.6684, 0.6692, 0.055], ["Ga", 0.8331, 0.0001, 0.0554], ["Ga", 0.6683, 0.1683, 0.0555], ["Ga", 0.8325, 0.5002, 0.0554], ["Ga", 0.0001, 0.8321, 0.0549], ["Ga", 0.0, 0.3332, 0.0562], ["N", 0.0, 0.5, 0.0691], ["N", 0.1667, 0.8333, 0.0691], ["N", 0.0, 0.0, 0.0691], ["N", 0.1667, 0.3333, 0.0691], ["N", 0.3333, 0.6667, 0.0691], ["N", 0.3333, 0.1667, 0.0691], ["N", 0.5, 0.5, 0.0691], ["N", 0.6667, 0.8333, 0.0691], ["N", 0.5, 0.0, 0.0691], ["N", 0.6667, 0.3333, 0.0691], ["N", 0.8333, 0.6667, 0.0691], ["N", 0.8333, 0.1667, 0.0691], ["Ga", 0.0, 0.5, 0.1108], ["Ga", 0.1667, 0.8333, 0.1108], ["Ga", 0.0, 0.0, 0.1108], ["Ga", 0.1667, 0.3333, 0.1108], ["Ga", 0.3333, 0.6667, 0.1108], ["Ga", 0.3333, 0.1667, 0.1108], ["Ga", 0.5, 0.5, 0.1108], ["Ga", 0.6667, 0.8333, 0.1108], ["Ga", 0.5, 0.0, 0.1108], ["Ga", 0.6667, 0.3333, 0.1108], ["Ga", 0.8333, 0.6667, 0.1108], ["Ga", 0.8333, 0.1667, 0.1108], ["N", 0.1667, 0.6667, 0.1245], ["N", 0.3333, 1.0, 0.1245], ["N", 0.1667, 0.1667, 0.1245], ["N", 0.3333, 0.5, 0.1245], ["N", 0.5, 0.8333, 0.1245], ["N", 0.5, 0.3333, 0.1245], ["N", 0.6667, 0.6667, 0.1245], ["N", 0.8333, 1.0, 0.1245], ["N", 0.6667, 0.1667, 0.1245], ["N", 0.8333, 0.5, 0.1245], ["N", 0.0, 0.8333, 0.1245], ["N", 1.0, 0.3333, 0.1245], ["Ga", 0.1667, 0.6667, 0.1662], ["Ga", 0.3333, 1.0, 0.1662], ["Ga", 0.1667, 0.1667, 0.1662], ["Ga", 0.3333, 0.5, 0.1662], ["Ga", 0.5, 0.8333, 0.1662], ["Ga", 0.5, 0.3333, 0.1662], ["Ga", 0.6667, 0.6667, 0.1662], ["Ga", 0.8333, 1.0, 0.1662], ["Ga", 0.6667, 0.1667, 0.1662], ["Ga", 0.8333, 0.5, 0.1662], ["Ga", 0.0, 0.8333, 0.1662], ["Ga", 1.0, 0.3333, 0.1662], ["N", 0.0, 0.5, 0.1799], ["N", 0.1667, 0.8333, 0.1799], ["N", 0.0, 0.0, 0.1799], ["N", 0.1667, 0.3333, 0.1799], ["N", 0.3333, 0.6667, 0.1799], ["N", 0.3333, 0.1667, 0.1799], ["N", 0.5, 0.5, 0.1799], ["N", 0.6667, 0.8333, 0.1799], ["N", 0.5, 0.0, 0.1799], ["N", 0.6667, 0.3333, 0.1799], ["N", 0.8333, 0.6667, 0.1799], ["N", 0.8333, 0.1667, 0.1799], ["Ga", 0.0, 0.5, 0.2216], ["Ga", 0.1667, 0.8333, 0.2216], ["Ga", 0.0, 0.0, 0.2216], ["Ga", 0.1667, 0.3333, 0.2216], ["Ga", 0.3333, 0.6667, 0.2216], ["Ga", 0.3333, 0.1667, 0.2216], ["Ga", 0.5, 0.5, 0.2216], ["Ga", 0.6667, 0.8333, 0.2216], ["Ga", 0.5, 0.0, 0.2216], ["Ga", 0.6667, 0.3333, 0.2216], ["Ga", 0.8333, 0.6667, 0.2216], ["Ga", 0.8333, 0.1667, 0.2216], ["N", 0.1667, 0.6667, 0.2353], ["N", 0.3333, 1.0, 0.2353], ["N", 0.1667, 0.1667, 0.2353], ["N", 0.3333, 0.5, 0.2353], ["N", 0.5, 0.8333, 0.2353], ["N", 0.5, 0.3333, 0.2353], ["N", 0.6667, 0.6667, 0.2353], ["N", 0.8333, 1.0, 0.2353], ["N", 0.6667, 0.1667, 0.2353], ["N", 0.8333, 0.5, 0.2353], ["N", 0.0, 0.8333, 0.2353], ["N", 1.0, 0.3333, 0.2353], ["H", 0.3333, 1.0, 0.2571], ["H", 0.1667, 0.1667, 0.2571], ["H", 0.3333, 0.5, 0.2571], ["H", 0.5, 0.8333, 0.2571], ["H", 0.6667, 0.6667, 0.2571], ["H", 0.6667, 0.1667, 0.2571], ["H", 0.8333, 0.5, 0.2571], ["H", 0.0, 0.8333, 0.2571], ["H", 1.0, 0.3333, 0.2571], ["Al", 0.5389, 0.342, 0.7236], ["La", 0.2474, 0.8958, 0.8622], ["O", 0.2751, 0.6011, 0.7714], ["O", 0.5217, 0.6369, 0.681], ["Al", 0.6744, 0.8652, 0.7786], ["Al", 0.7277, 0.6287, 0.7906], ["O", 0.3288, 0.216, 0.806], ["O", 0.5115, 0.0371, 0.9638], ["O", 0.5049, 0.4771, 0.7328], ["O", 0.487, 0.4652, 0.634], ["La", 0.1427, 0.0213, 0.9269], ["O", 0.2443, 0.4251, 0.8131], ["O", 0.8038, 0.6265, 0.9596], ["O", 0.8707, 0.5073, 0.8902], ["O", 0.9241, 0.4418, 0.6929], ["O", 0.2381, 0.7168, 0.9039], ["La", 0.4846, 0.8496, 0.6767], ["O", 0.6324, 0.4453, 0.7913], ["O", 0.0606, 0.4197, 0.9136], ["La", 0.8143, 0.8385, 0.6682], ["O", 0.4999, 0.7481, 0.7275], ["O", 0.1524, 0.0062, 0.7661], ["O", 0.8555, 0.1715, 0.6383], ["O", 0.6925, 0.3392, 0.7297], ["Al", 0.496, 0.1682, 0.9459], ["La", 0.9837, 0.6502, 0.6662], ["O", 0.0178, 0.5076, 0.6376], ["La", 0.1561, 0.475, 0.6733], ["Al", 0.2164, 0.3772, 0.849], ["Al", 0.3314, 0.6909, 0.7384], ["Al", 0.383, 0.2405, 0.8431], ["O", 0.7498, 0.7067, 0.7129], ["O", 0.8157, 0.4115, 0.8333], ["Al", 0.6098, 0.9257, 0.8656], ["O", 0.74, 0.9814, 0.6863], ["Al", 0.8549, 0.0203, 0.9462], ["O", 0.5385, 0.0525, 0.6991], ["Al", 0.1389, 0.4436, 0.7531], ["O", 0.6345, 0.3342, 0.9591], ["O", 0.3805, 0.3862, 0.8565], ["O", 0.0402, 0.2021, 0.6876], ["O", 0.2202, 0.5311, 0.7203], ["O", 0.6181, 0.4872, 0.9097], ["La", 0.9377, 0.6277, 0.8491], ["La", 0.7269, 0.2186, 0.6731], ["O", 0.7571, 0.0935, 0.8715], ["O", 0.0725, 0.8376, 0.8966], ["O", 0.3009, 0.8348, 0.7392], ["O", 0.7328, 0.9699, 0.7486], ["Al", 0.3247, 0.1049, 0.7783], ["O", 0.6004, 0.7849, 0.8442], ["O", 0.3538, 0.9812, 0.7953], ["O", 0.1582, 0.8547, 0.6368], ["O", 0.4143, 0.2075, 0.748], ["O", 0.3445, 0.166, 0.6374], ["Al", 0.4906, 0.3225, 0.6516], ["Al", 0.8684, 0.3791, 0.7282], ["O", 0.9474, 0.9699, 0.7215], ["Al", 0.4948, 0.618, 0.6453], ["O", 0.2589, 0.5395, 0.8638], ["O", 0.4875, 0.9546, 0.8459], ["O", 0.496, 0.4971, 0.9628], ["Al", 0.9018, 0.7955, 0.7337], ["Al", 0.0238, 0.3513, 0.9478], ["La", 0.0632, 0.0585, 0.8173], ["O", 0.8757, 0.7202, 0.7682], ["O", 0.9387, 0.0659, 0.9126], ["Al", 0.9173, 0.0916, 0.8763], ["O", 0.9893, 0.0115, 0.6381], ["Al", 0.302, 0.9996, 0.6528], ["O", 0.8248, 0.2021, 0.7227], ["Al", 0.7686, 0.8276, 0.8335], ["Al", 0.5685, 0.6399, 0.7168], ["O", 0.629, 0.7893, 0.6354], ["Al", 0.3461, 0.5029, 0.9514], ["La", 0.5324, 0.5914, 0.8826], ["O", 0.3471, 0.6341, 0.638], ["O", 0.5608, 0.8246, 0.8963], ["La", 0.7003, 0.2852, 0.8809], ["O", 0.4562, 0.9902, 0.6403], ["O", 0.3418, 0.1633, 0.9588], ["O", 0.9934, 0.4766, 0.964], ["O", 0.1595, 0.8446, 0.958], ["O", 0.483, 0.3078, 0.6881], ["O", 0.986, 0.4503, 0.756], ["O", 0.6874, 0.8924, 0.9588], ["Al", 0.0083, 0.1692, 0.6509], ["O", 0.6022, 0.6791, 0.7815], ["O", 0.6294, 0.1774, 0.7951], ["La", 0.1823, 0.148, 0.7194], ["O", 0.4963, 0.1215, 0.9104], ["O", 0.0331, 0.7705, 0.7178], ["O", 0.8911, 0.9417, 0.8575], ["O", 0.2503, 0.9963, 0.689], ["O", 0.538, 0.8925, 0.7903], ["O", 0.0668, 0.8627, 0.8229], ["La", 0.3556, 0.6725, 0.8188], ["Al", 0.5146, 0.0146, 0.8101], ["O", 0.1726, 0.7027, 0.8264], ["O", 0.8843, 0.1856, 0.9603], ["La", 0.0077, 0.6424, 0.9286], ["O", 0.2476, 0.0952, 0.8591], ["O", 0.1532, 0.3183, 0.6367], ["O", 0.3541, 0.5351, 0.9154], ["O", 0.7631, 0.6679, 0.8279], ["O", 0.1738, 0.3045, 0.7538], ["O", 0.8179, 0.9268, 0.8022], ["La", 0.5864, 0.0738, 0.7458], ["Al", 0.8395, 0.0505, 0.7184], ["O", 0.0633, 0.2225, 0.857], ["La", 0.3984, 0.4268, 0.7784], ["Al", 0.2165, 0.55, 0.8989], ["Al", 0.6429, 0.4934, 0.946], ["O", 0.2299, 0.735, 0.6839], ["O", 0.9821, 0.9891, 0.9623], ["La", 0.1177, 0.7764, 0.7812], ["La", 0.4479, 0.8493, 0.9332], ["Al", 0.2112, 0.8449, 0.7088], ["O", 0.5489, 0.2632, 0.843], ["Al", 0.6653, 0.3328, 0.8125], ["O", 0.6439, 0.3265, 0.6387], ["O", 0.3509, 0.6548, 0.9643], ["O", 0.8271, 0.6763, 0.6378], ["O", 0.1807, 0.3587, 0.962]]}, "structure_after_r2scan": {"lattice_angstrom": [[9.567, 5.524, 0.0], [-9.567, 5.524, 0.0], [0.0, 0.0, 46.871]], "sites_fractional": [["Ga", 0.0022, 0.4982, 0.5991], ["Ga", 0.1635, 0.8323, 0.5983], ["Ga", 0.9992, 0.9967, 0.5988], ["Ga", 0.167, 0.3326, 0.5975], ["Ga", 0.3321, 0.6626, 0.5993], ["Ga", 0.3307, 0.1635, 0.5972], ["Ga", 0.4983, 0.49, 0.5939], ["Ga", 0.6632, 0.83, 0.5966], ["Ga", 0.4929, 0.9972, 0.6005], ["Ga", 0.6674, 0.3312, 0.5995], ["Ga", 0.8305, 0.6645, 0.5992], ["Ga", 0.8357, 0.1661, 0.5991], ["N", 0.1685, 0.6668, 0.5854], ["N", 0.3311, 0.9979, 0.5844], ["N", 0.1652, 0.1636, 0.5846], ["N", 0.3333, 0.4979, 0.5839], ["N", 0.4961, 0.833, 0.5854], ["N", 0.5002, 0.3254, 0.5835], ["N", 0.6644, 0.6624, 0.5839], ["N", 0.8315, 0.9972, 0.585], ["N", 0.6651, 0.1621, 0.5867], ["N", 0.8333, 0.4979, 0.5857], ["N", 0.9963, 0.8307, 0.5846], ["N", 0.9995, 0.3323, 0.5843], ["Ga", 0.1671, 0.6668, 0.5437], ["Ga", 0.3333, 0.9995, 0.5432], ["Ga", 0.1663, 0.1661, 0.5431], ["Ga", 0.3325, 0.5, 0.5426], ["Ga", 0.4988, 0.8337, 0.5436], ["Ga", 0.5003, 0.3314, 0.5423], ["Ga", 0.6676, 0.6668, 0.5426], ["Ga", 0.8336, 0.0002, 0.5434], ["Ga", 0.6662, 0.1657, 0.5442], ["Ga", 0.8335, 0.4998, 0.5439], ["Ga", 0.9995, 0.8332, 0.5433], ["Ga", 0.9997, 0.3335, 0.5432], ["N", 0.0, 0.5, 0.5296], ["N", 0.1667, 0.8333, 0.5296], ["N", 0.0, 0.0, 0.5296], ["N", 0.1667, 0.3333, 0.5296], ["N", 0.3333, 0.6667, 0.5296], ["N", 0.3333, 0.1667, 0.5296], ["N", 0.5, 0.5, 0.5296], ["N", 0.6667, 0.8333, 0.5296], ["N", 0.5, 0.0, 0.5296], ["N", 0.6667, 0.3333, 0.5296], ["N", 0.8333, 0.6667, 0.5296], ["N", 0.8333, 0.1667, 0.5296], ["Ga", 0.0, 0.5, 0.4878], ["Ga", 0.1667, 0.8333, 0.4878], ["Ga", 0.0, 0.0, 0.4878], ["Ga", 0.1667, 0.3333, 0.4878], ["Ga", 0.3333, 0.6667, 0.4878], ["Ga", 0.3333, 0.1667, 0.4878], ["Ga", 0.5, 0.5, 0.4878], ["Ga", 0.6667, 0.8333, 0.4878], ["Ga", 0.5, 0.0, 0.4878], ["Ga", 0.6667, 0.3333, 0.4878], ["Ga", 0.8333, 0.6667, 0.4878], ["Ga", 0.8333, 0.1667, 0.4878], ["N", 0.1667, 0.6667, 0.4741], ["N", 0.3333, 1.0, 0.4741], ["N", 0.1667, 0.1667, 0.4741], ["N", 0.3333, 0.5, 0.4741], ["N", 0.5, 0.8333, 0.4741], ["N", 0.5, 0.3333, 0.4741], ["N", 0.6667, 0.6667, 0.4741], ["N", 0.8333, 1.0, 0.4741], ["N", 0.6667, 0.1667, 0.4741], ["N", 0.8333, 0.5, 0.4741], ["N", 0.0, 0.8333, 0.4741], ["N", 1.0, 0.3333, 0.4741], ["Ga", 0.1667, 0.6667, 0.4324], ["Ga", 0.3333, 1.0, 0.4324], ["Ga", 0.1667, 0.1667, 0.4324], ["Ga", 0.3333, 0.5, 0.4324], ["Ga", 0.5, 0.8333, 0.4324], ["Ga", 0.5, 0.3333, 0.4324], ["Ga", 0.6667, 0.6667, 0.4324], ["Ga", 0.8333, 1.0, 0.4324], ["Ga", 0.6667, 0.1667, 0.4324], ["Ga", 0.8333, 0.5, 0.4324], ["Ga", 0.0, 0.8333, 0.4324], ["Ga", 1.0, 0.3333, 0.4324], ["N", 0.0, 0.5, 0.4187], ["N", 0.1667, 0.8333, 0.4187], ["N", 0.0, 0.0, 0.4187], ["N", 0.1667, 0.3333, 0.4187], ["N", 0.3333, 0.6667, 0.4187], ["N", 0.3333, 0.1667, 0.4187], ["N", 0.5, 0.5, 0.4187], ["N", 0.6667, 0.8333, 0.4187], ["N", 0.5, 0.0, 0.4187], ["N", 0.6667, 0.3333, 0.4187], ["N", 0.8333, 0.6667, 0.4187], ["N", 0.8333, 0.1667, 0.4187], ["Ga", 0.0, 0.5, 0.377], ["Ga", 0.1667, 0.8333, 0.377], ["Ga", 0.0, 0.0, 0.377], ["Ga", 0.1667, 0.3333, 0.377], ["Ga", 0.3333, 0.6667, 0.377], ["Ga", 0.3333, 0.1667, 0.377], ["Ga", 0.5, 0.5, 0.377], ["Ga", 0.6667, 0.8333, 0.377], ["Ga", 0.5, 0.0, 0.377], ["Ga", 0.6667, 0.3333, 0.377], ["Ga", 0.8333, 0.6667, 0.377], ["Ga", 0.8333, 0.1667, 0.377], ["N", 0.1667, 0.6667, 0.3633], ["N", 0.3333, 1.0, 0.3633], ["N", 0.1667, 0.1667, 0.3633], ["N", 0.3333, 0.5, 0.3633], ["N", 0.5, 0.8333, 0.3633], ["N", 0.5, 0.3333, 0.3633], ["N", 0.6667, 0.6667, 0.3633], ["N", 0.8333, 1.0, 0.3633], ["N", 0.6667, 0.1667, 0.3633], ["N", 0.8333, 0.5, 0.3633], ["N", 0.0, 0.8333, 0.3633], ["N", 1.0, 0.3333, 0.3633], ["H", 0.3333, 1.0, 0.3416], ["H", 0.1667, 0.1667, 0.3416], ["H", 0.3333, 0.5, 0.3416], ["H", 0.5, 0.8333, 0.3416], ["H", 0.6667, 0.6667, 0.3416], ["H", 0.6667, 0.1667, 0.3416], ["H", 0.8333, 0.5, 0.3416], ["H", 0.0, 0.8333, 0.3416], ["H", 1.0, 0.3333, 0.3416], ["Ga", 0.0011, 0.5021, 0.0019], ["Ga", 0.1684, 0.8391, 0.9971], ["Ga", 0.9992, 0.9984, 0.0009], ["Ga", 0.1682, 0.3341, 0.0024], ["Ga", 0.3346, 0.6697, 0.0028], ["Ga", 0.3345, 0.1682, 0.9987], ["Ga", 0.5034, 0.5033, 0.0031], ["Ga", 0.6696, 0.843, 0.9974], ["Ga", 0.5024, 0.007, 0.0021], ["Ga", 0.6683, 0.3363, 0.9996], ["Ga", 0.8319, 0.6671, 0.9982], ["Ga", 0.839, 0.1717, 0.0003], ["N", 0.1678, 0.6723, 0.0136], ["N", 0.3322, 0.0026, 0.0139], ["N", 0.1685, 0.1668, 0.0133], ["N", 0.335, 0.5008, 0.0152], ["N", 0.5036, 0.8392, 0.0137], ["N", 0.5009, 0.3338, 0.0141], ["N", 0.6693, 0.6752, 0.0128], ["N", 0.8349, 0.0041, 0.014], ["N", 0.674, 0.174, 0.0136], ["N", 0.8324, 0.5016, 0.0137], ["N", 0.9989, 0.8311, 0.013], ["N", 0.0032, 0.3355, 0.015], ["Ga", 0.1666, 0.6685, 0.0552], ["Ga", 0.332, 0.9997, 0.0551], ["Ga", 0.1673, 0.1662, 0.0552], ["Ga", 0.3335, 0.4999, 0.0564], ["Ga", 0.5017, 0.8346, 0.0553], ["Ga", 0.4998, 0.3323, 0.0555], ["Ga", 0.6684, 0.6694, 0.0548], ["Ga", 0.8331, 0.0003, 0.0552], ["Ga", 0.6684, 0.1684, 0.0554], ["Ga", 0.8326, 0.5003, 0.0552], ["Ga", 0.9999, 0.8322, 0.0547], ["Ga", 0.9999, 0.3332, 0.0561], ["N", 0.0, 0.5, 0.0691], ["N", 0.1667, 0.8333, 0.0691], ["N", 0.0, 0.0, 0.0691], ["N", 0.1667, 0.3333, 0.0691], ["N", 0.3333, 0.6667, 0.0691], ["N", 0.3333, 0.1667, 0.0691], ["N", 0.5, 0.5, 0.0691], ["N", 0.6667, 0.8333, 0.0691], ["N", 0.5, 0.0, 0.0691], ["N", 0.6667, 0.3333, 0.0691], ["N", 0.8333, 0.6667, 0.0691], ["N", 0.8333, 0.1667, 0.0691], ["Ga", 0.0, 0.5, 0.1108], ["Ga", 0.1667, 0.8333, 0.1108], ["Ga", 0.0, 0.0, 0.1108], ["Ga", 0.1667, 0.3333, 0.1108], ["Ga", 0.3333, 0.6667, 0.1108], ["Ga", 0.3333, 0.1667, 0.1108], ["Ga", 0.5, 0.5, 0.1108], ["Ga", 0.6667, 0.8333, 0.1108], ["Ga", 0.5, 0.0, 0.1108], ["Ga", 0.6667, 0.3333, 0.1108], ["Ga", 0.8333, 0.6667, 0.1108], ["Ga", 0.8333, 0.1667, 0.1108], ["N", 0.1667, 0.6667, 0.1245], ["N", 0.3333, 1.0, 0.1245], ["N", 0.1667, 0.1667, 0.1245], ["N", 0.3333, 0.5, 0.1245], ["N", 0.5, 0.8333, 0.1245], ["N", 0.5, 0.3333, 0.1245], ["N", 0.6667, 0.6667, 0.1245], ["N", 0.8333, 1.0, 0.1245], ["N", 0.6667, 0.1667, 0.1245], ["N", 0.8333, 0.5, 0.1245], ["N", 0.0, 0.8333, 0.1245], ["N", 1.0, 0.3333, 0.1245], ["Ga", 0.1667, 0.6667, 0.1662], ["Ga", 0.3333, 1.0, 0.1662], ["Ga", 0.1667, 0.1667, 0.1662], ["Ga", 0.3333, 0.5, 0.1662], ["Ga", 0.5, 0.8333, 0.1662], ["Ga", 0.5, 0.3333, 0.1662], ["Ga", 0.6667, 0.6667, 0.1662], ["Ga", 0.8333, 1.0, 0.1662], ["Ga", 0.6667, 0.1667, 0.1662], ["Ga", 0.8333, 0.5, 0.1662], ["Ga", 0.0, 0.8333, 0.1662], ["Ga", 1.0, 0.3333, 0.1662], ["N", 0.0, 0.5, 0.1799], ["N", 0.1667, 0.8333, 0.1799], ["N", 0.0, 0.0, 0.1799], ["N", 0.1667, 0.3333, 0.1799], ["N", 0.3333, 0.6667, 0.1799], ["N", 0.3333, 0.1667, 0.1799], ["N", 0.5, 0.5, 0.1799], ["N", 0.6667, 0.8333, 0.1799], ["N", 0.5, 0.0, 0.1799], ["N", 0.6667, 0.3333, 0.1799], ["N", 0.8333, 0.6667, 0.1799], ["N", 0.8333, 0.1667, 0.1799], ["Ga", 0.0, 0.5, 0.2216], ["Ga", 0.1667, 0.8333, 0.2216], ["Ga", 0.0, 0.0, 0.2216], ["Ga", 0.1667, 0.3333, 0.2216], ["Ga", 0.3333, 0.6667, 0.2216], ["Ga", 0.3333, 0.1667, 0.2216], ["Ga", 0.5, 0.5, 0.2216], ["Ga", 0.6667, 0.8333, 0.2216], ["Ga", 0.5, 0.0, 0.2216], ["Ga", 0.6667, 0.3333, 0.2216], ["Ga", 0.8333, 0.6667, 0.2216], ["Ga", 0.8333, 0.1667, 0.2216], ["N", 0.1667, 0.6667, 0.2353], ["N", 0.3333, 1.0, 0.2353], ["N", 0.1667, 0.1667, 0.2353], ["N", 0.3333, 0.5, 0.2353], ["N", 0.5, 0.8333, 0.2353], ["N", 0.5, 0.3333, 0.2353], ["N", 0.6667, 0.6667, 0.2353], ["N", 0.8333, 1.0, 0.2353], ["N", 0.6667, 0.1667, 0.2353], ["N", 0.8333, 0.5, 0.2353], ["N", 0.0, 0.8333, 0.2353], ["N", 1.0, 0.3333, 0.2353], ["H", 0.3333, 1.0, 0.2571], ["H", 0.1667, 0.1667, 0.2571], ["H", 0.3333, 0.5, 0.2571], ["H", 0.5, 0.8333, 0.2571], ["H", 0.6667, 0.6667, 0.2571], ["H", 0.6667, 0.1667, 0.2571], ["H", 0.8333, 0.5, 0.2571], ["H", 0.0, 0.8333, 0.2571], ["H", 1.0, 0.3333, 0.2571], ["Al", 0.5415, 0.3426, 0.7237], ["La", 0.2488, 0.9007, 0.8618], ["O", 0.2779, 0.6046, 0.7716], ["O", 0.533, 0.6414, 0.6811], ["Al", 0.6743, 0.8636, 0.7791], ["Al", 0.732, 0.6297, 0.7907], ["O", 0.3289, 0.2153, 0.8064], ["O", 0.5112, 0.0383, 0.9639], ["O", 0.5079, 0.4779, 0.7327], ["O", 0.4918, 0.4668, 0.6342], ["La", 0.1449, 0.0279, 0.9259], ["O", 0.2447, 0.4262, 0.8128], ["O", 0.8019, 0.6263, 0.9596], ["O", 0.8722, 0.5115, 0.8906], ["O", 0.9284, 0.4424, 0.6933], ["O", 0.2332, 0.7107, 0.9046], ["La", 0.4883, 0.8505, 0.677], ["O", 0.6383, 0.4462, 0.7918], ["O", 0.0564, 0.4116, 0.9129], ["La", 0.8159, 0.8393, 0.6688], ["O", 0.5007, 0.7478, 0.7271], ["O", 0.1559, 0.0074, 0.7657], ["O", 0.861, 0.176, 0.6383], ["O", 0.695, 0.3385, 0.7293], ["Al", 0.4949, 0.1685, 0.9459], ["La", 0.9867, 0.6512, 0.667], ["O", 0.0224, 0.5117, 0.6378], ["La", 0.1592, 0.4745, 0.6738], ["Al", 0.2173, 0.3789, 0.8486], ["Al", 0.3334, 0.6924, 0.7385], ["Al", 0.384, 0.242, 0.8434], ["O", 0.7542, 0.7118, 0.714], ["O", 0.8164, 0.4091, 0.8343], ["Al", 0.6107, 0.926, 0.8659], ["O", 0.746, 0.9857, 0.6866], ["Al", 0.8546, 0.0208, 0.946], ["O", 0.5414, 0.0527, 0.6994], ["Al", 0.142, 0.4453, 0.7537], ["O", 0.6339, 0.3338, 0.9593], ["O", 0.3823, 0.3893, 0.856], ["O", 0.0523, 0.2121, 0.6871], ["O", 0.2228, 0.5318, 0.7207], ["O", 0.6156, 0.4835, 0.9099], ["La", 0.9416, 0.6263, 0.8489], ["La", 0.7309, 0.2189, 0.6741], ["O", 0.7569, 0.0945, 0.8718], ["O", 0.0761, 0.8424, 0.8971], ["O", 0.3045, 0.8372, 0.7393], ["O", 0.7312, 0.9685, 0.7492], ["Al", 0.3266, 0.1069, 0.7785], ["O", 0.6035, 0.7853, 0.8449], ["O", 0.3599, 0.9852, 0.7949], ["O", 0.1611, 0.8574, 0.6368], ["O", 0.4183, 0.2103, 0.7485], ["O", 0.3484, 0.1673, 0.6374], ["Al", 0.4942, 0.3232, 0.6519], ["Al", 0.8719, 0.38, 0.7288], ["O", 0.9507, 0.9742, 0.7222], ["Al", 0.5006, 0.6199, 0.6456], ["O", 0.2583, 0.5397, 0.8638], ["O", 0.4875, 0.9529, 0.8461], ["O", 0.4954, 0.497, 0.9629], ["Al", 0.9075, 0.8005, 0.7343], ["Al", 0.0229, 0.3508, 0.9475], ["La", 0.0622, 0.0621, 0.8168], ["O", 0.8809, 0.7225, 0.7686], ["O", 0.9389, 0.0683, 0.9126], ["Al", 0.9186, 0.0952, 0.8762], ["O", 0.9913, 0.013, 0.6382], ["Al", 0.3052, 0.0011, 0.653], ["O", 0.8291, 0.2029, 0.7234], ["Al", 0.7714, 0.8282, 0.8339], ["Al", 0.5724, 0.6417, 0.7172], ["O", 0.6337, 0.7911, 0.6354], ["Al", 0.3459, 0.5035, 0.9515], ["La", 0.5317, 0.5915, 0.8831], ["O", 0.3527, 0.6356, 0.6383], ["O", 0.559, 0.8266, 0.8968], ["La", 0.7024, 0.2877, 0.8816], ["O", 0.4583, 0.9903, 0.6402], ["O", 0.3418, 0.1653, 0.9589], ["O", 0.9958, 0.4785, 0.9636], ["O", 0.1632, 0.8476, 0.958], ["O", 0.4849, 0.3091, 0.6883], ["O", 0.9892, 0.4525, 0.7565], ["O", 0.688, 0.8919, 0.9588], ["Al", 0.0135, 0.1723, 0.6509], ["O", 0.6055, 0.6786, 0.7814], ["O", 0.6356, 0.1779, 0.7959], ["La", 0.1869, 0.1526, 0.7197], ["O", 0.4938, 0.1212, 0.9105], ["O", 0.0365, 0.7749, 0.7175], ["O", 0.8928, 0.9454, 0.8576], ["O", 0.2551, 0.9996, 0.6892], ["O", 0.5393, 0.8918, 0.7909], ["O", 0.0722, 0.8688, 0.823], ["La", 0.3562, 0.6738, 0.8193], ["Al", 0.5177, 0.0154, 0.8105], ["O", 0.1735, 0.7041, 0.8263], ["O", 0.8827, 0.186, 0.9603], ["La", 0.0082, 0.6468, 0.9285], ["O", 0.2501, 0.1003, 0.8606], ["O", 0.1576, 0.3203, 0.6362], ["O", 0.3503, 0.5304, 0.9154], ["O", 0.7682, 0.6699, 0.828], ["O", 0.1788, 0.3072, 0.7541], ["O", 0.8186, 0.9257, 0.8023], ["La", 0.5875, 0.075, 0.7466], ["Al", 0.838, 0.0482, 0.7196], ["O", 0.0638, 0.2252, 0.8567], ["La", 0.4027, 0.4283, 0.779], ["Al", 0.2124, 0.5448, 0.8989], ["Al", 0.6414, 0.4921, 0.9461], ["O", 0.2337, 0.738, 0.6842], ["O", 0.9839, 0.9926, 0.9621], ["La", 0.1229, 0.7798, 0.7813], ["La", 0.4428, 0.8493, 0.933], ["Al", 0.2153, 0.8484, 0.709], ["O", 0.5488, 0.2616, 0.8432], ["Al", 0.6674, 0.3319, 0.8132], ["O", 0.6467, 0.326, 0.6389], ["O", 0.353, 0.6559, 0.9644], ["O", 0.8309, 0.677, 0.6381], ["O", 0.1802, 0.36, 0.9622]]}, "definitions": "The barrier for holes is the channel's valence edge less the insulator's, and that for electrons is the insulator's conduction edge less the channel's. By our own rule, the glass's valence edge passes over one filled level for every 20 anions, which in oxides usually puts it 0.2 to 0.7 eV under the highest, and with nitrogen can put it further. Its conduction edge passes over up to as many empty levels that are spread over fewer than ten atoms.", "run_times": ["r²SCAN and HSE06 on the channel's crystal (4 atoms): 11 s on 16 vCPUs (Intel Xeon).", "melt, quench and vibrations of the glass with PET-MAD, 6 runs (105 atoms): 1,071 to 1,302 s each on 4 vCPUs (Intel Xeon).", "r²SCAN relaxation of the glass in the DFT code, 6 runs (105 atoms): 210 to 512 s each on 16 vCPUs (AMD EPYC, Intel Xeon).", "levels of the glass in the DFT code, once with HSE06 and twice with dielectric-dependent PBE0, 6 runs (105 atoms): 208 to 375 s each on 16 vCPUs (AMD EPYC).", "melt and quench of the insulator on the channel with PET-MAD, 10 runs (292 atoms): 674 to 2,848 s each on 16 vCPUs (AMD EPYC, Intel Xeon).", "r²SCAN relaxation of the stack in the DFT code, 10 runs (382 atoms): 507 to 1,416 s each on 16 vCPUs (AMD EPYC, Intel Xeon)."]}